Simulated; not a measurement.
{"formula": "Pd2MnSn", "space_group": "Fm-3m", "property": "relaxed structure and ground state", "method": {"name": "PBEsol", "program": "VASP 6.6.1", "in_general": "The crystal is relaxed with density functional theory in VASP, a plane-wave PAW code, using PBEsol, a GGA functional, with spin. DFT starts from a learned potential's guess (PET-MAD or PET-OMat) where that lies near the starting structure, and from the starting structure too where the guess goes far. A few collinear magnetic orders are tried wherever a moment survives, and the relaxation keeps the starting symmetry unless such an order lowers it. All this is at 0 K, for perfectly ordered crystals, without zero-point energy, spin–orbit coupling, a Hubbard U or long-range dispersion forces. VASP gives the energies, forces and stresses, and our own optimiser moves the atoms and the cell, with the stress corrected for the finite cutoff."}, "values": {"volume_Å3_per_atom": 15.78, "density_g_per_cm3": 10.17, "formation_energy_eV_per_atom": -0.358, "band_gap_eV": 0.0, "magnetic_order": "ferromagnetic", "net_spin_moment_μB_per_formula_unit": 4.1, "largest_atomic_spin_moment_μB": 3.85}, "structure": {"cell": {"a": 6.32}, "sites": [["Pd", "8c", 0.25, 0.25, 0.25], ["Mn", "4a", 0, 0, 0], ["Sn", "4b", 0.5, 0.5, 0.5]], "relaxed_in": "PBEsol", "starting_structure": "a measured one from the Crystallography Open Database", "before_relaxation": {"space_group": "Fm-3m", "cell": {"a": 6.383}, "sites": [["Pd", "8c", 0.25, 0.25, 0.25], ["Mn", "4a", 0, 0, 0], ["Sn", "4b", 0.5, 0.5, 0.5]]}}, "measured": ["Measured at an unlisted temperature: a = 6.383 Å (Physica Status Solidi, Sectio A: Applied Research 3, 959, 1970; COD 1538726). The relaxed volume is 2.9% smaller."], "notes_on_the_results": {"notes": ["Relaxed Pd₂MnSn: space group Fm-3m, 4 atoms in the primitive cell, 15.78 Å³ per atom, 10.17 g/cm³", "Neighbours: Pd has 4 Sn at 2.74 Å, 4 Mn at 2.74 Å and 6 Pd at 3.16 Å. Mn has 8 Pd at 2.74 Å and 6 Sn at 3.16 Å. Sn has 8 Pd at 2.74 Å and 6 Mn at 3.16 Å.", "Formation energy: −0.358 eV per atom, from fcc Pd (space group Fm-3m, ferromagnetic in PBEsol, unlike the real metal), α-Mn (space group I-43m, taken as ferrimagnetic, unlike the real metal) and white Sn (space group I4_1/amd; PBEsol puts this form 30 meV per atom lower than grey Sn).", "Magnetism: ferromagnetic, with a net moment of 4.10 μB per formula unit (μ₀M = 0.758 T). The moments within atomic spheres, whose radii are about 0.4 of each atom's shortest bond and so grow with it, are Pd 0.09, Mn 3.85, Sn −0.03 μB.", "This is the lowest state found from five collinear starts. On the structure relaxed from parallel spins, rougher runs with fewer k-points give the states these energies in meV per Mn, by the share of Mn–Mn pairs that are opposed: parallel, 0; 2/3 at 4.47 Å and 1/3 at 6.32 Å, +33; 1/4 at 4.47 Å and half at 6.32 Å, +40; half at 4.47 Å and all at 6.32 Å, +45. With each relaxed and with the full k-points, the best other state of short period lies 45 meV per Mn higher. An order that turns over less often, as with two layers up and two down, or unevenly, as with one spin in four, lies closer to parallel spins, at +33 meV per Mn in the rougher runs, but isn't counted as the best other state. The list leaves out further states, from +72 up.", "Band gap (PBEsol): none, so it is a metal. The density of states at the Fermi level, averaged over about 0.1 eV, is 0.44 per eV per atom. Its spin polarisation is 14%, in favour of the minority spin."]}, "run_times": {"this_calculation": ["VASP, PBEsol single point, 7 runs (spin-polarised): from 14 s (4 atoms, 432 k-points, light settings) to 2.5 min (8 atoms, 392 k-points) on 16 vCPUs, summing to 6.3 min.", "VASP, PBEsol single point, 2 runs (16 atoms, 128 k-points, spin-polarised, light settings): 2.1 to 2.5 min each on 32 vCPUs (AMD EPYC).", "The learned potential PET-OMat, finite-difference Hessian to precondition DFT's relaxation, 4 runs: from 9 s to 11 s (both of those: 8 atoms) on 4 vCPUs (AMD EPYC), summing to 41 s.", "VASP, PBEsol relaxation, 4 runs (spin-polarised, 3 steps): from 68 s (4 atoms, 7×7×7 k-mesh) to 7.9 min (8 atoms, 392 k-points) on 16 vCPUs, summing to 15 min.", "VASP, PBEsol single point with band energies (4 atoms, 12×12×12 k-mesh, bands at 72 k-points, spin-polarised): 1.8 min on 16 vCPUs (AMD EPYC).", "Together these used 8.8 vCPU-hours."]}}